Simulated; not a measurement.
{"formula": "Fe2B", "space_group": "I4/mcm", "property": "dilute substitutional solute", "of": {"solute": "N", "on_the_site_of": "B"}, "method": {"name": "r²SCAN supercell, relaxed in a fixed cell and corrected for its strain", "program": "dft", "known_error": "In pure non-magnetic metals, plain r²SCAN missed 22 measured heats of solution by 0.13 eV on average and up to 0.5, 32 changes of volume by 0.6 Å³ and up to 3.8, with transition metals' the worst, and 18 bindings with a vacancy by 0.07 eV and up to 0.2, and all three heats at saturation were 0.3 to 0.7 eV too high; no compound was checked; no magnet was checked in this functional."}, "notes": ["One atom of N took the place of one of B in a ferromagnetic supercell of 96 atoms that repeats every 10.2 Å, and the atoms were relaxed in the fixed cell.", "No site between the atoms was calculated. Each relaxation kept its starting symmetry, so a lower form with less would have been missed. Zero-point motion and the entropy of vibrations are left out.", "The remaining notes are on the crystal's structure and ground state.", "r²SCAN can give a metal moments that are too large, or that the real one lacks, and can choose the wrong order."], "caution": "The crystal's structure or ground state is in some doubt; see the notes after the results.", "values": {"replaces": "B", "heat_of_solution_from_its_element_eV": 1.36, "chemical_potential_of_the_replaced_atom_for_that_heat_from_its_element_eV": -0.73, "heat_of_solution_at_saturation_eV": 3.39, "change_of_volume_Å3_per_solute_atom": 0.1}, "structure": {"cell": {"a": 5.09, "c": 4.238}, "sites": [["Fe", "8h", 0.1675, 0.6675, 0], ["B", "4a", 0, 0, 0.25]], "relaxed_in": "r²SCAN", "starting_structure": "a measured one from the Crystallography Open Database"}, "ground_state": {"method": "r²SCAN", "program": "dft", "energy_above_hull_meV_per_atom": 0, "magnetic_order": "ferromagnetic"}, "notes_on_the_results": {"notes": ["Its heat of solution on B is 1.36 eV, counted from N₂ molecules. That is for the growth of the host that favours the solute most, with a chemical potential, counted from the element at 0 K, of −0.73 eV for B, in equilibrium with elemental Fe. At saturation the heat on B is 3.39 eV, with chemical potentials, counted from the elements at 0 K, of −2.03 eV for N and −0.73 eV for B, in equilibrium with elemental Fe and solid BN from the Materials Project. The higher that is, the less dissolves there. The other elements' sites weren't calculated, and may be cheaper.", "Relaxing moves the nearest atoms: 2 B by 0.26 Å outwards on average; 8 Fe by 0.03 Å inwards on average. By the cell's stress and the host's bulk modulus, each atom of N would hardly change the crystal's volume, by 0.1 Å³. The N has next to no moment. It changes the crystal's net moment by +0.26 μB.", "The remaining notes are on the crystal's structure and ground state.", "Learned potentials relaxed some other structures of this formula and put them higher, and DFT didn't calculate them, so one may still be lower."]}, "run_times": {"this_property": ["Choice of a supercell: 2 s on 16 vCPUs (Intel Xeon).", "r²SCAN single point, 4 runs (spin-polarised): from 48 s (6 atoms, 3,200 k-points) to 7.5 min (96 atoms, 200 k-points) on 16 vCPUs, summing to 10 min.", "r²SCAN relaxation in a fixed cell, 2 runs (96 atoms, 16 k-points, spin-polarised, 5 steps): 98 s to 1.7 min each on 16 vCPUs (AMD EPYC).", "Together these used 3.6 vCPU-hours.", "Its runs, timed or not, include those on the perfect crystal, but not any shared ones behind its elements' energies and its competing phases."]}}